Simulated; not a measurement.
{"formula": "Hg3AsS4Cl", "space_group": "P6_3mc", "property": "an insulator's quasiparticle gap, as photoemission measures it", "method": {"name": "G₀W₀, starting from the crystal as relaxed in r²SCAN", "program": "dft", "settings": {"start": "PBE"}, "as_run": ["G₀W₀ from PBE, by the DFT code, on the structure that r²SCAN relaxed in the DFT code, with the screening's full dependence on frequency and without spin–orbit coupling or phonons."], "by_quantity": ["band gap, least direct gap: G₀W₀ from PBE"], "in_general": "One step of many-body perturbation theory corrects a starting functional's band edges for screened exchange and correlation. Excitons, phonons and spin–orbit coupling, which usually lower absorption edges, are left out. Started from r²SCAN it averaged 0.1 eV above 24 simple solids' measured gaps, and started from HSE06 0.3, scattering by 0.2. From r²SCAN, shallow filled d levels left gaps too narrow, by 1.4 eV in CuCl and 0.5 in ZnO, probably partly because our basis is incomplete. The DFT code calculates the quasiparticle levels. Our own scripts extrapolate them in plane waves and k-points, interpolate the corrections onto the crystal's denser bands, and for heavy atoms may estimate spin–orbit coupling from its effect in r²SCAN.", "caveats": ["One step of GW depends on its start. From PBE it usually leaves gaps too narrow, most with shallow filled d levels, or where it more than doubles PBE's gap."]}, "notes": ["G₀W₀ from PBE, by the DFT code, on the structure that r²SCAN relaxed in the DFT code, with the screening's full dependence on frequency and without spin–orbit coupling or phonons."], "caution": "Some of these results are doubtful; see the notes after them.", "values": {"band_gap_by_G₀W₀_from_PBE_in_eV": 2.39, "least_direct_gap_by_G₀W₀_from_PBE_in_eV": 2.83, "excess_of_the_least_direct_gap_over_the_band_gap_by_G₀W₀_from_PBE_in_eV": 0.44}, "structure": {"cell": {"a": 7.511, "c": 9.263}, "sites": [["Hg", "6c", 0.4967, 0.5033, 0], ["As", "2a", 0, 0, 0.0166], ["S", "2b", "1/3", "2/3", 0.1349], ["S", "6c", 0.1487, 0.8513, 0.3853], ["Cl", "2b", "1/3", "2/3", 0.7115]], "relaxed_in": "r²SCAN", "starting_structure": "a measured one from the Crystallography Open Database"}, "notes_on_the_results": {"notes": ["Band gap by G₀W₀: 2.39 eV, indirect, from K to a point near k = (0, 0, 0.25). The least direct gap is 2.83 eV, at Γ. Here k is in the reciprocal axes of the conventional cell.", "In PBE, G₀W₀'s two edge states lie 1.46 eV apart. With bare exact exchange in place of PBE's exchange and correlation they would lie 7.5 eV apart, so screening takes back 5.1 eV. The quasiparticles' weights Z are 0.74 at the top and 0.78 at the bottom.", "Convergence: 18 k-points, with the screening and the empty bands cut off at 100 eV, give an unconverged 2.28 eV. Extrapolating the mesh, from 8 and 18 points, changes that by +0.05 eV. Extrapolating the basis, by runs with harder PAW files and cutoffs of up to 260 eV on a coarser mesh, and by a remainder that is fitted to higher cutoffs in small cells, changes it by +0.06 eV. An edge lies between the mesh's points, where the correction is interpolated. The numerical error is about ±0.07 eV, mostly from the basis."], "on_the_method": {"caveats": ["An edge lies between the mesh's points, where the correction is interpolated. The numerical error is about ±0.07 eV, mostly from the basis."], "uncertainty_of_the_calculation": {"band gap": "0.07 eV"}}}, "run_times": {"this_calculation": ["G₀W₀@PBE quasiparticle energies with their ground state, 3 runs (18 atoms): from 44 s (1 k-point, 1,134 bands, 100 eV screening cutoff) to 5.2 min (2×2×2 k-mesh, 1,134 bands, 100 eV screening cutoff) on 4 vCPUs (AMD EPYC), summing to 9.0 min.", "G₀W₀@PBE quasiparticle energies with their ground state, 3 runs (18 atoms): from 83 s (1 k-point, 2,284 bands, 165 eV screening cutoff) to 12 min (1 k-point, 4,414 bands, 260 eV screening cutoff) on 16 vCPUs, summing to 22 min.", "r²SCAN single point with band energies, 2 runs (18 atoms, 3×3×3 k-mesh): 11 s (bands at 3 k-points) and 14 s (bands at 4 k-points) on 4 vCPUs (AMD EPYC).", "r²SCAN+SOC single point with band energies (18 atoms, 3×3×3 k-mesh, with a search for the band edges over many further k-points): 33 s on 16 vCPUs (AMD EPYC).", "Together these used 6.7 vCPU-hours."]}}